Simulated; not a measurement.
{"formula": "K2YbMgBi2", "space_group": "P-4m2", "property": "refractive index and optical absorption", "method": {"name": "r²SCAN with spin–orbit coupling, by independent particles, with the shift that would give HSE06's gap without the coupling, and without excitons, local fields or phonons", "program": "dft"}, "notes": ["Optical spectrum by independent particles, in the DFT code with r²SCAN and spin–orbit coupling, on the structure that r²SCAN+rVV10 relaxed, without excitons, local fields or phonons. Each transition is smeared by 0.1 eV, which limits how well an onset is placed.", "The remaining notes are on the crystal's structure and ground state.", "r²SCAN binds trivalent Yb too weakly, by about 0.6 eV for each Yb atom beyond its usual error, and divalent YbCl₂ by 0.4, in our tests against measurement.", "r²SCAN puts ytterbium's filled 4f states too high, so the real gap may be much wider than r²SCAN's.", "The ground state's two gaps alone don't show whether spin–orbit coupling has inverted the bands.", "With spin–orbit coupling a gap in r²SCAN+rVV10 is usually too narrow, unless the bands are inverted, so it needn't be nearer the real one than the gap without."], "caution": "Some of these results are doubtful; see the notes after them.", "values": {"refractive_index_at_589_nm": null, "onset_of_direct_absorption_at_1_per_μm_eV": null}, "structure": {"cell": {"a": 5.054, "c": 8.433}, "sites": [["K", "2g", 0, 0.5, 0.3568], ["Yb", "1a", 0, 0, 0], ["Mg", "1b", 0.5, 0.5, 0], ["Bi", "2g", 0, 0.5, 0.789]], "relaxed_in": "r²SCAN+rVV10", "starting_structure": "a calculated one from the Open Quantum Materials Database"}, "ground_state": {"method": "r²SCAN+rVV10", "program": "dft", "energy_above_hull_meV_per_atom": 0, "magnetic_order": "none"}, "notes_on_the_results": {"notes": ["Since the unshifted direct gap with the coupling is so narrow, none of the figures in these notes is given as a value.", "Every transition is moved up by 0.95 eV, which without the coupling would make the least direct gap 1.15 eV, as in HSE06. The coupling narrows r²SCAN's least direct gap by 0.13 eV, to 0.08 eV, which the shift makes 1.02 eV. It narrows r²SCAN's band gap by 0.11 eV, and the same change turns the 1.11 eV in HSE06 into 1.00 eV.", "Averaged over polarisations, absorption reaches 1 per μm (10⁴ cm⁻¹) at 1.02 eV, which is 0.02 eV above the band gap of 1.00 eV, and 10 per μm at 1.23 eV. At 589 nm (2.10 eV) it is 7.1 per μm.", "The polarisations' onsets lie close together: their spread, from where one reaches 1 per μm to where all do, is 0.04 eV.", "Up to 8 eV, the mean ε₂, smoothed by 0.1 eV, has peaks of 9.5 at 1.4 eV and 13 at 4.3 eV.", "With the ions held, the mean permittivity is 9.29 in the static limit, for a long-wave index of 3.05 and a birefringence of 0.249. At 589 nm the mean refractive index is 2.56 (2.55 across c and 2.58 along c), with a birefringence of 0.033. That photon's energy lies above the direct gap, so the index there is the real part of a complex one, and can change fast with the wavelength. The mean index rises by 0.8086 from 656 to 486 nm, for an Abbe number of 1.9, which doesn't count, since the crystal absorbs at or near those wavelengths.", "Sunlight (AM1.5G) offers 48.3 mA/cm² above the band gap of 1.00 eV, of which a film 500 nm thick on a mirror, with no reflection at its front, absorbs 46.7. With only the radiative loss of a perfect absorber with that gap, the film's efficiency would be 30.5%.", "Without the coupling, by the same functional and shift, absorption would reach 1 per μm at 1.34 eV, which is 0.23 eV above its band gap of 1.11 eV; at 589 nm the absorption would be 15 per μm and the index 2.67; the film's efficiency would be 28.2%.", "The shift exceeds the unshifted direct gap with the coupling, so the strength of the absorption near the edge is uncertain. With the coupling the unshifted direct gap is under 0.15 eV. In this sum one k-point at so narrow a gap stands for its whole cell of the mesh, or is missed, so the absorption near the edge and the permittivity can be out several times over. r²SCAN misplaces the f levels of Yb, so the transitions from or to them are unreliable."], "on_the_method": {"known_error": "Our tests don't cover a spectrum that fails its checks."}}, "run_times": {"this_property": ["r²SCAN single point, 2 runs (6 atoms): 7 s (75 k-points) and 10 s (192 k-points) on 4 vCPUs (AMD EPYC).", "r²SCAN single point with band energies, 2 runs (6 atoms, 100 k-points): 12 s (bands at 14 k-points) and 20 s (bands at 65 k-points) on 4 vCPUs.", "HSE06 single point with band energies (6 atoms, 64 k-points, bands at 2 k-points): 55 s on 16 vCPUs (AMD EPYC).", "r²SCAN+SOC single point with band energies (6 atoms, 64 k-points, with a search for the band edges over many further k-points): 11 s on 16 vCPUs (AMD EPYC).", "r²SCAN+SOC ground state and band symmetries (6 atoms, 144 k-points): 53 s on 16 vCPUs (AMD EPYC).", "r²SCAN+SOC single point with independent-particle optics (6 atoms, 128 k-points, 8,192-point k-mesh for the optics, 86 empty bands): 16 min on 32 vCPUs (AMD EPYC).", "r²SCAN single point with independent-particle optics (6 atoms, 128 k-points, 8,192-point k-mesh for the optics, 84 bands): 79 s on 16 vCPUs (AMD EPYC).", "r²SCAN single point with independent-particle optics (6 atoms, 150 k-points, 75-point k-mesh for the optics, 84 bands, k·p interpolation between the k-points): 38 s on 4 vCPUs (Intel Xeon).", "Together these used 9.4 vCPU-hours."]}}